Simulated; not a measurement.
{"formula": "CsTlY2S4", "space_group": "P-6m2", "property": "spin–orbit splittings at the band edges", "method": {"name": "r²SCAN with spin–orbit coupling", "program": "dft", "known_error": "In our tests on 11 semiconductors with no atom heavier than tellurium, r²SCAN's split-off energies were typically 5% under the measured ones (in Carrier and Wei, arXiv:cond-mat/0403409), while its gaps are usually too narrow, and its spin splittings have had only one test against measurement (Sakano et al., arXiv:1205.3005)."}, "notes": ["The bands, and so the gap, were made self-consistent with spin–orbit coupling, with no atom moved.", "The remaining notes are on the crystal's structure and ground state.", "The gap in r²SCAN+rVV10 is typically 20 to 30% too narrow, by our tests.", "With spin–orbit coupling a gap in r²SCAN+rVV10 is usually too narrow, so it needn't be nearer the real one than the gap without."], "values": {"r²SCAN_gap_without_the_coupling_eV": 2.16, "r²SCAN_gap_with_the_coupling_eV": 2.04, "valence_top_at": "A", "conduction_bottom_at": "H", "valence_spin_splitting_meV": 0, "valence_spin_splitting_coefficient_α_eV_Å": "under 0.05", "conduction_spin_splitting_meV": 580}, "structure": {"cell": {"a": 4.025, "c": 15.469}, "sites": [["Cs", "1a", 0, 0, 0], ["Tl", "1d", "1/3", "2/3", 0.5], ["Y", "2i", "2/3", "1/3", 0.2601], ["S", "2g", 0, 0, 0.3557], ["S", "2h", "1/3", "2/3", 0.1641]], "relaxed_in": "r²SCAN+rVV10", "starting_structure": "a calculated one from the Open Quantum Materials Database"}, "ground_state": {"method": "r²SCAN+rVV10", "program": "dft", "energy_above_hull_meV_per_atom": 2, "magnetic_order": "none"}, "notes_on_the_results": {"notes": ["Without the coupling, neither edge is a threefold level that lies clear of the other bands, so no split-off energy is given.", "Spins at the valence edge: the band's two branches lie within 1 meV of each other. Near A they have no splitting that is linear in k, or one with a coefficient under 0.05 eV Å.", "Spins at the conduction edge: the band's two branches lie 578 meV apart, with their spins along [0 0 1]. The edge is a valley away from the k-points at which time reversal makes them meet, so it has no linear coefficient. Of such points the band comes nearest to the edge at L, 110 meV higher, near which its branches part by 2αk, with α of 0.07 eV Å along [0 0 1], under 0.05 along [0 1 0], and next to nothing at right angles to both."]}, "run_times": {"this_property": ["r²SCAN single point, 2 runs (8 atoms): 7 s (243 k-points) and 8 s (72 k-points) on 4 vCPUs (AMD EPYC).", "r²SCAN single point with band energies, 2 runs (8 atoms, 72 k-points): 11 s (bands at 28 k-points) and 13 s (bands at 48 k-points) on 4 vCPUs (AMD EPYC).", "r²SCAN+SOC single point with band energies (8 atoms, 72 k-points, with a search for the band edges over many further k-points): 63 s on 16 vCPUs (Intel Xeon).", "Together these used 19 vCPU-minutes."]}}